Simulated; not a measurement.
{"fragment": "MoO2Cl2", "formula": "MoO2Cl2", "covered_by": "Al*, 6 in the cell, or 5.4 a nm²", "face": "Mo(321)", "about": "Part of a network of reactions for the thermal atomic layer deposition of Mo on itself. The slab was cut from the crystal at rev-vdW-DF2's lattice (a = 3.149 Å), and is 8.2 Å thick, with its lowest 45% of atoms held. It has narrow (110) terraces, between close-packed steps. In rev-vdW-DF2's tests of this slab with Cl, CO and an adatom, a finer k-mesh than the energies' moved an energy of adsorption by up to 0.02 eV (0.9%), a wider cell (where the site was the same) by 0.010 eV (0.5%), and more held layers by 0.007 eV (0.4%), where the percentages are of those energies' mean size.", "method": "Plane-wave PAW DFT in our DFT code. rev-vdW-DF2 made the structures and vibrations, from starts that learned potentials proposed, and r²SCAN+rVV10, optB88-vdW and RPBE are single points on those structures. optB88-vdW is close kin to rev-vdW-DF2, so their agreement shows little. RPBE has no dispersion, so it binds large fragments too weakly, to the slab and to each other. A star marks what is adsorbed. Energies are electronic, with no zero-point energy unless they say so. PET-MAD ran with D3 dispersion. The slab is Mo66, with its lowest 30 atoms held, in a cell of 1.11 nm² by 25 Å, with a dipole correction. Its k-mesh is 2×2 shifted for structures and 3×3 for energies, which are extrapolated from a Gaussian smearing of 0.2 eV. Each energy had a search for lower electronic states. rev-vdW-DF2's also tested for a magnet, and the other methods have spin only where it found one. In a bond or a structure the slab's atoms are marked (s) and the layer's (l), and z is from the slab's highest atom under the layer alone. Atoms count as bonded within 1.22 times the sum of their covalent radii plus 0.1 Å, and hollows of different stacking aren't told apart. Wavenumbers are with the slab held still, so by the reduced mass the stretch of a bond to one of its atoms is too low, by up to about half where that atom is much the lighter. The layer is held still too, so the stretch of a heavy atom's bond to one of its light atoms can be several times too low. The layer serves as the surface. Its atoms stay near their places in the lowest arrangement found in which all touch the slab, and none of the slab's moves by over about 1.8 Å. Each energy is taken against that layer alone. Whatever the equation names is added to the whole layer. Whether such a layer would form, or last at a process's temperature, isn't tested here.", "the_layer_alone_in_rev-vdW-DF2": {"copies_by_their_bonds": {"Al to 6 Mo": 6}, "contacts_of_bonding_length_between_copies": {"Al–Al": 6}}, "known_errors": ["Against 9 binding energies of H, O and small molecules on Ru, Rh and Ir, derived from measurements, the mean absolute error was 0.33 eV (29% of the mean size) in rev-vdW-DF2, 0.49 (43%) in r²SCAN+rVV10, 0.33 (29%) in optB88-vdW and 0.29 (25%) in RPBE. In rev-vdW-DF2, all of them were too strong. RPBE's error is mostly that of NH₃ and two alkanes, which it binds too weakly or not at all. In rev-vdW-DF2, 7 differences between them of over 0.2 eV (0.61 on average) were 25% off, and 100% had the right sign. So rev-vdW-DF2 missed our pass mark (0.2 eV and 25%, with differences under 50% off and 85% right in sign). Trends between faces are barely tested. No measured case had a halogen, a precursor or a large ligand, or was on Mo or a compound.", "In all 26 whole reactions that were checked against tabulated enthalpies (of metal halides, carbonyls and RuO₄), all four methods put the way from the gaseous precursor to the film too far uphill, by a mean 1.6 to 1.9 eV a molecule (47% to 57% of the mean size). Their spread doesn't show this error, and how it's shared among the steps is unknown.", "That check is of clean faces. Among spectators only two values were checked, water's binding among O on Ru and CO's barrier to burning among O on Rh (with 0.44 of a layer, against the measured 0.5), and the mean absolute error was 0.18 eV (20% of the mean size) in rev-vdW-DF2, 0.33 (37%) in r²SCAN+rVV10, 0.18 (21%) in optB88-vdW and 0.27 (30%) in RPBE. These are too few for a pass.", "A lower arrangement may exist. A fragment that is no step's reactant has seldom had such a start.", "Of 161 random states and tops on covered faces, a search twice as long from another seed found one lower by over 0.1 eV for 29 (18%), by 1.12 eV at most, and only a higher one for 25. It found one for 1 of the 2 that had none.", "In 14 random cases with no spin in the narrower cells, VASP's r²SCAN+rVV10 gave the saddles' heights over their two ends within 0.008 eV of this program's on average (1.0% of their mean size), and 0.04 eV at worst."], "search": "The learned potential PET-MAD relaxed 112 starts, and then 96 changes to the lowest. The starts brought the free molecule down onto the layer, and as that could bond its centre to the surface, 72 more were docked. Another learned potential relaxed the lowest again, with more starts. DFT relaxed 2 of the proposed structures.", "reaction": "MoO2Cl2(g) → MoO2Cl2*", "its_energy_eV": {"covered": {"rev-vdW-DF2": -5.27, "r²SCAN+rVV10": -5.64, "optB88-vdW": -5.36, "RPBE": -3.13, "range": "2.51 eV, 52% of their mean size (0.37 eV without RPBE)", "signs": "agree"}, "clean": {"rev-vdW-DF2": -6.17, "r²SCAN+rVV10": -6.82, "optB88-vdW": -6.09, "RPBE": -4.15}}, "rise_from_the_clean_face_eV": {"rev-vdW-DF2": 0.9, "r²SCAN+rVV10": 1.17, "optB88-vdW": 0.74, "RPBE": 1.02, "range": "0.43 eV, 45% of their mean size (0.43 eV without RPBE)", "signs": "agree"}, "in_rev-vdW-DF2": {"bonded": "Mo to 2 Al and 4 Mo; Cl to 2 Mo; Cl to 1 Mo; O to 2 Al and 1 Mo; O to 2 Al", "bonded_on_the_clean_face": "Mo to 6 Mo; Cl to 1 Mo; Cl to 2 Mo; O to 2 Mo (×2)", "bonds_to_the_slab_Å": {"Mo1–Mo(s)": [2.6, 2.76, 2.92, 3.16], "Mo1–Al(l)": [2.77, 3.31], "Cl2–Mo(s)": [2.49, 2.79], "Cl3–Mo(s)": [2.52], "O4–Al(l)": [1.85, 1.91], "O4–Mo(s)": [2.39], "O5–Al(l)": [1.83, 1.86]}, "own_bonds_Å": {"Mo1–Cl2": 2.5, "Mo1–Cl3": 2.43, "Mo1–O4": 2.09, "Mo1–O5": 2.08}, "bader_charge_e": -3.24, "bader_charges_e": {"Mo1": 1.01, "Cl2": -0.59, "Cl3": -0.58, "O4": -1.54, "O5": -1.55}, "work_function_eV": {"the_layer_alone": 4.58, "with_it": 4.61}, "wavenumbers_cm-1": "67 100 122 130 170 177 202 253 259 288 364 433 439 471 541", "structure_Å": "Mo1 0.00 0.00 1.61; Cl2 2.41 -0.09 2.26; Cl3 -0.55 2.17 2.56; O4 0.25 -2.07 1.49; O5 -1.92 -0.68 2.06; Mo(s) -0.98 0.45 -0.75; Mo(s) 0.94 -1.48 -0.72; Mo(s) 0.01 2.81 0.18; Mo(s) 2.03 1.07 0.08; Al(l) -3.25 -0.08 0.96; Al(l) -1.56 -2.24 1.13; Mo(s) 3.98 -0.86 0.09; Al(l) 0.77 -3.82 0.93"}, "doubts": ["Some of these results are doubtful; see the notes after them."], "notes_on_the_results": {"doubts": ["On PET-MAD 38 of 112 starts of MoO2Cl2* broke up, so it may split as it lands. Its state is only the lowest that stayed whole.", "In rev-vdW-DF2 2 of 5 starts of MoO2Cl2* on the clean face didn't stay as they were. The lowest of those became MoO2Cl* + Cl*, 0.04 eV above the given state, which may be short-lived.", "On PET-MAD 71 of 112 starts of MoO2Cl2* on the clean face broke up, so it may split as it lands. Its state is only the lowest that stayed whole."]}, "run_times": ["a search for a fragment's layers with the learned potential PET-MAD (90 atoms): 1,869 s on 16 vCPUs (AMD EPYC).", "anneals by molecular dynamics, and relaxations with a learned potential, and not DFT (72 atoms): 137 s on one shared H100.", "relaxations with a learned potential, and not DFT, 2 runs (72 to 77 atoms): 1 to 21 s each on one shared H100.", "rev-vdW-DF2 relaxation of a slab in our DFT code, 5 runs (72 to 77 atoms): 72 to 171 s each on 16 vCPUs (AMD EPYC, Intel Xeon).", "rev-vdW-DF2 single point on a slab in our DFT code, with a search for lower electronic states, 3 runs (72 to 77 atoms): 49 to 1,256 s each on 16 vCPUs (AMD EPYC, Intel Xeon).", "a search for a fragment's poses with the learned potential PET-MAD (77 atoms): 955 s on 16 vCPUs (Intel Xeon).", "r²SCAN+rVV10 single point on a slab in our DFT code, with a search for lower electronic states, 2 runs (72 to 77 atoms): 114 to 161 s each on 16 vCPUs (AMD EPYC).", "optB88-vdW single point on a slab in our DFT code, with a search for lower electronic states, 2 runs (72 to 77 atoms): 66 to 69 s each on 16 vCPUs (AMD EPYC).", "RPBE single point on a slab in our DFT code, with a search for lower electronic states, 2 runs (72 to 77 atoms): 54 to 65 s each on 16 vCPUs (AMD EPYC).", "rev-vdW-DF2 force constants of an adsorbate by finite differences in our DFT code (77 atoms): 442 s on 16 vCPUs (AMD EPYC)."]}